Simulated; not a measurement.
{"material": "Cd on AlP(110)", "family": "semiconductors under one contact", "design": {"semiconductor": "AlP", "face": "(110)", "contact": "Cd"}, "name": "Cd on AlP(110)", "semiconductor": "AlP", "semiconductor_face": "(110)", "contact": "Cd", "contact_structure": "hcp", "contact_space_group": "P6_3/mmc", "spin": "none, so any magnetic order is left out", "terminating_element": null, "segregated_element": null, "method": "Periodic cells of alternating semiconductor and contact, each with two interfaces and its own orientation of the contact, which takes the strain. The learned potential PET-MAD chose each cell's endings and arrangement. Our DFT code then relaxed all but the semiconductor's middle in r²SCAN (PAW, 480 eV). A barrier joins r²SCAN's Fermi level to the bulk's HSE06 band edges through the electrostatic potential in that middle, with spin–orbit coupling in the valence edge. It and the interface energy are means of the cell's two interfaces. The interface energy is against the bulk semiconductor and the strained contact, whose strain energy is the learned potential's, at the chemical potentials given, which are in the middle of any range that is left free, and against the pure element for any added atoms. That with no reservoir has each cell at the potentials that favour it least, of those that the two crystals allow. A relaxation has settled once its forces are under 0.12 eV/Å and the next step promises under 0.03 eV, or once they are under 0.35 eV/Å and two steps have gained under 0.03 eV.", "check_against_measurements": {"summary": "The calculated electron barriers were compared with 84 published values, for cleanly laid metals and a few silicides on 16 semiconductors, and their difference between two semiconductors under one contact was 0.42 eV off (root mean square), or 0.38 eV without two partly finished cases. Diamond, SiC, GaN and ZnO were then set aside, as their barriers had been 0.6 to 1.2 eV off in separate checks of changing the contact, and on the other eleven it was 0.30 eV off, against 0.58 eV for predicting none, with barriers that were 0.16 eV too low on average, and nearly 0.4 eV on ZnS, ZnTe and CdTe. The difference between two contacts on one III–V crystal was worse than predicting none, and so was that between two nitrides or other such compounds on Si or Ge. On Ge, counting a later comparison, six of the seven contacts that were calculated under 0.35 eV measure 0.49 to 0.60. The ordered alloys, InAs, GaSb, AlSb, AlP, BP, BAs, BeTe, CdSe, the polar faces of CdS, compound contacts on any of these but Si and Ge, hole barriers, interface energies and the effect of changing the face are unchecked.", "properties": {"electron barrier": {"bar": "missed, with an error in a change of 0.42 eV, against a bar of 0.40 and 1.50 for predicting no change, once two partly finished cases are counted", "least_change_taken_as_resolved": "0.45 eV"}}, "failed": {"a barrier's change between two contacts on one III–V crystal": "an error in a change of 0.22 eV, against a bar of 0.40 and 0.17 for predicting no change", "a barrier's change between two nitrides or other such compounds on Si or Ge": "an error in a change of 0.36 eV, against a bar of 0.40 and 0.26 for predicting no change"}}, "notes": ["every interface is clean and at 0 K; the search lets the outer 3 to 4 Å of each crystal mix, which for a reactive metal can take up most or all of the contact, as that may be only 11 Å thick", "the search is short and can miss the lowest arrangement, and the barriers have no image lowering or band bending", "the k-mesh is shifted to leave out the zone's centre, so states at a band's very edge aren't sampled; a negative barrier means that the Fermi level lies in the band, and its size is rough", "VASP supplied the band edges' small steps from the k-mesh to the true extrema, and the spin–orbit shift"], "electron_barrier_eV": 0.84, "hole_barrier_eV": 1.42, "hse06_band_gap_eV": 2.26, "interface_energy_J_per_m2": 0.91, "interface_energy_with_no_reservoir_J_per_m2": 0.93, "values_are": "means over the cells", "cells_without_a_result": 0, "barrier_standard_error_eV": 0.07, "barrier_standard_error_is": "from the 0.14 eV by which such a contact's cells usually scatter", "chemical_potentials_against_the_elements_eV": {"Al": -0.75, "P": -0.75, "Cd": 0.0}, "cells": [{"contact_face": "(0001)", "contact_strains_percent": [6.5, -2.1], "area_angstrom2": 63.5, "formula": "Al38Cd46P39", "electron_barrier_eV": 0.9, "hole_barrier_eV": 1.36, "interface_energy_J_per_m2": 0.82, "k_mesh": [6, 2, 1], "largest_force_eV_per_angstrom": 0.05, "relaxation_settled": true, "thickest_mixed_layer_angstrom": 0.0, "contact_atoms": 46, "contact_atoms_over_3.6_angstrom_from_the_semiconductors": 32, "structure_from_the_learned_potential": {"lattice_angstrom": [[0.0, 5.472, 0.0], [-11.608, 0.0, 0.0], [3.32, 2.257, 41.188]], "species": ["Cd", "Cd", "Cd", "Cd", "Cd", "Cd", "Cd", "Cd", "Cd", "Cd", "Cd", "Cd", "Cd", "Al", "Al", "P", "P", "P", "Al", "P", "P", "P", "Al", "Al", "Al", "Al", "Al", "Al", "P", "P", "P", "Al", "P", "Al", "P", "Al", "P", "Al", "P", "Al", "P", "Al", "P", "Al", "P", "Al", "P", "Al", "P", "Al", "P", "Al", "P", "Al", "P", "Al", "P", "Al", "P", "Al", "P", "Al", "P", "Al", "P", "Al", "P", "Al", "P", "Al", "P", "Al", "P", "P", "P", "P", "Al", "Al", "Al", "Al", "Al", "Al", "P", "P", "P", "Al", "P", "P", "Al", "P", "Cd", "Cd", "Cd", "Cd", "Cd", "Cd", "Cd", "Cd", "Cd", "Cd", "Cd", "Cd", "Cd", "Cd", "Cd", "Cd", "Cd", "Cd", "Cd", "Cd", "Cd", "Cd", "Cd", "Cd", "Cd", "Cd", "Cd", "Cd", "Cd", "Cd", "Cd", "Cd", "Cd"], "cartesian_positions_angstrom": [[-3.504, 2.122, -16.699], [-0.296, 2.039, -16.574], [-7.742, 0.813, -16.34], [-1.893, 4.817, -15.959], [-4.998, 4.799, -15.877], [-10.385, 4.683, -15.871], [-7.66, 3.539, -15.847], [-9.873, 2.076, -14.433], [-5.414, 2.141, -14.467], [-1.974, 2.511, -14.235], [-3.489, 5.645, -13.486], [-0.307, 5.708, -13.505], [-7.595, 0.687, -13.259], [-9.633, 2.786, -11.707], [-5.834, 2.773, -11.696], [-7.726, 4.186, -11.65], [-11.587, 4.118, -11.576], [-3.878, 4.105, -11.549], [-1.926, 2.783, -11.509], [-9.651, 1.401, -9.744], [-5.809, 1.396, -9.73], [-1.926, 1.333, -9.665], [-3.894, 5.478, -9.634], [-7.732, 5.476, -9.675], [-11.567, 5.478, -9.652], [-9.66, 2.74, -7.766], [-5.807, 2.742, -7.76], [-1.928, 2.744, -7.739], [-3.87, 4.104, -7.717], [-11.594, 4.107, -7.728], [-7.734, 4.116, -7.739], [0.007, 0.004, -5.796], [-1.93, 1.369, -5.807], [-7.737, 0.003, -5.8], [-9.667, 1.373, -5.818], [-3.87, 0.007, -5.793], [-5.805, 1.373, -5.816], [-9.673, 2.736, -3.869], [0.0, 4.104, -3.869], [-5.804, 2.736, -3.869], [-7.738, 4.104, -3.869], [-1.935, 2.736, -3.869], [-3.869, 4.104, -3.869], [-7.738, 0.0, -1.935], [-9.673, 1.368, -1.935], [-3.869, 0.0, -1.935], [-5.804, 1.368, -1.935], [0.0, 0.0, -1.935], [-1.935, 1.368, -1.935], [-5.804, 2.736, 0.0], [-7.738, 4.104, 0.0], [-1.935, 2.736, 0.0], [-3.869, 4.104, 0.0], [-9.673, 2.736, 0.0], [-11.608, 4.104, 0.0], [-3.869, 0.0, 1.935], [-5.804, 1.368, 1.935], [0.0, 0.0, 1.935], [-1.935, 1.368, 1.935], [-7.738, 0.0, 1.935], [-9.673, 1.368, 1.935], [-1.935, 2.736, 3.869], [-3.869, 4.104, 3.869], [-9.673, 2.736, 3.869], [-11.608, 4.104, 3.869], [-5.804, 2.736, 3.869], [-7.738, 4.104, 3.869], [-0.006, 0.007, 5.794], [-1.941, 1.367, 5.808], [-7.736, -0.002, 5.804], [-9.675, 1.365, 5.803], [-3.877, -0.004, 5.808], [-5.805, 1.369, 5.807], [-7.742, 4.09, 7.734], [-11.616, 4.116, 7.729], [-3.877, 4.092, 7.742], [-9.686, 2.748, 7.73], [-1.938, 2.745, 7.74], [-5.809, 2.714, 7.766], [-7.742, 5.481, 9.642], [-3.885, 5.481, 9.657], [-0.012, 5.484, 9.656], [-9.684, 1.375, 9.675], [-1.945, 1.378, 9.693], [-5.813, 1.338, 9.691], [-9.69, 2.801, 11.568], [-7.871, 4.248, 11.65], [-0.01, 4.122, 11.596], [-1.942, 2.802, 11.591], [-3.758, 4.255, 11.673], [-5.816, 2.728, 11.793], [-8.618, 0.6, 13.301], [-3.064, 0.574, 13.382], [-11.615, 5.441, 13.769], [-5.862, 0.84, 14.263], [-4.272, 3.361, 14.442], [-10.16, 2.57, 14.558], [-1.419, 2.53, 14.552], [-7.324, 3.486, 14.452], [-10.089, 5.19, 16.32], [-1.479, 5.146, 16.308], [-4.324, 5.408, 16.666], [-8.704, 2.534, 17.16], [-7.246, 5.44, 16.757], [-5.789, 2.652, 17.124], [-2.875, 2.498, 17.175], [-11.589, 2.323, 17.272], [-5.782, 4.881, 19.462], [-4.347, 2.151, 19.823], [-8.734, 4.882, 19.283], [-7.264, 2.088, 19.816], [-11.612, 4.984, 19.051], [-10.149, 2.144, 19.982], [-2.889, 4.946, 19.273], [-1.439, 2.169, 19.919], [-5.816, 1.708, 22.501], [-4.335, 4.493, 22.237], [-8.69, 1.895, 22.655], [-7.232, 4.566, 22.06], [-11.644, 1.916, 22.65], [-10.168, 4.743, 21.912], [-2.916, 1.724, 22.556], [-1.474, 4.636, 21.872]]}, "structure_relaxed_in_r2scan": {"lattice_angstrom": [[0.0, 5.472, 0.0], [-11.608, 0.0, 0.0], [3.412, 2.558, 41.346]], "species": ["Cd", "Cd", "Cd", "Cd", "Cd", "Cd", "Cd", "Cd", "Cd", "Cd", "Cd", "Cd", "Cd", "Al", "Al", "P", "P", "P", "Al", "P", "P", "P", "Al", "Al", "Al", "Al", "Al", "Al", "P", "P", "P", "Al", "P", "Al", "P", "Al", "P", "Al", "P", "Al", "P", "Al", "P", "Al", "P", "Al", "P", "Al", "P", "Al", "P", "Al", "P", "Al", "P", "Al", "P", "Al", "P", "Al", "P", "Al", "P", "Al", "P", "Al", "P", "Al", "P", "Al", "P", "Al", "P", "P", "P", "P", "Al", "Al", "Al", "Al", "Al", "Al", "P", "P", "P", "Al", "P", "P", "Al", "P", "Cd", "Cd", "Cd", "Cd", "Cd", "Cd", "Cd", "Cd", "Cd", "Cd", "Cd", "Cd", "Cd", "Cd", "Cd", "Cd", "Cd", "Cd", "Cd", "Cd", "Cd", "Cd", "Cd", "Cd", "Cd", "Cd", "Cd", "Cd", "Cd", "Cd", "Cd", "Cd", "Cd"], "cartesian_positions_angstrom": [[-3.524, 2.099, -16.681], [-0.318, 2.089, -16.622], [-7.717, 0.778, -16.331], [-1.924, 4.791, -15.962], [-5.048, 4.76, -15.948], [-10.377, 4.729, -15.915], [-7.707, 3.518, -15.826], [-9.933, 2.068, -14.447], [-5.455, 2.106, -14.472], [-1.942, 2.393, -14.214], [-3.546, 5.52, -13.574], [-0.31, 5.543, -13.57], [-7.667, 0.69, -13.245], [-9.606, 2.786, -11.718], [-5.826, 2.788, -11.704], [-7.715, 4.2, -11.619], [-11.569, 4.102, -11.54], [-3.864, 4.102, -11.53], [-1.912, 2.797, -11.499], [-9.639, 1.413, -9.74], [-5.804, 1.411, -9.733], [-1.916, 1.337, -9.662], [-3.888, 5.493, -9.64], [-7.722, 5.488, -9.659], [-11.553, 5.49, -9.647], [-9.655, 2.748, -7.77], [-5.798, 2.75, -7.766], [-1.921, 2.752, -7.746], [-3.863, 4.113, -7.722], [-11.588, 4.113, -7.725], [-7.727, 4.12, -7.731], [0.011, 0.009, -5.797], [-1.927, 1.376, -5.809], [-7.732, 0.008, -5.799], [-9.664, 1.38, -5.82], [-3.866, 0.01, -5.796], [-5.799, 1.379, -5.819], [-9.673, 2.736, -3.869], [0.0, 4.104, -3.869], [-5.804, 2.736, -3.869], [-7.738, 4.104, -3.869], [-1.935, 2.736, -3.869], [-3.869, 4.104, -3.869], [-7.738, 0.0, -1.935], [-9.673, 1.368, -1.935], [-3.869, 0.0, -1.935], [-5.804, 1.368, -1.935], [0.0, 0.0, -1.935], [-1.935, 1.368, -1.935], [-5.804, 2.736, 0.0], [-7.738, 4.104, 0.0], [-1.935, 2.736, 0.0], [-3.869, 4.104, 0.0], [-9.673, 2.736, 0.0], [-11.608, 4.104, 0.0], [-3.869, 0.0, 1.935], [-5.804, 1.368, 1.935], [0.0, 0.0, 1.935], [-1.935, 1.368, 1.935], [-7.738, 0.0, 1.935], [-9.673, 1.368, 1.935], [-1.935, 2.736, 3.869], [-3.869, 4.104, 3.869], [-9.673, 2.736, 3.869], [-11.608, 4.104, 3.869], [-5.804, 2.736, 3.869], [-7.738, 4.104, 3.869], [-0.006, 0.013, 5.786], [-1.943, 1.372, 5.807], [-7.741, 0.001, 5.801], [-9.677, 1.372, 5.808], [-3.88, 0.003, 5.798], [-5.811, 1.373, 5.806], [-7.75, 4.102, 7.732], [-11.618, 4.126, 7.718], [-3.882, 4.101, 7.724], [-9.69, 2.759, 7.73], [-1.94, 2.76, 7.729], [-5.816, 2.73, 7.754], [-7.75, 5.498, 9.639], [-3.888, 5.498, 9.626], [-0.018, 5.496, 9.64], [-9.69, 1.381, 9.668], [-1.95, 1.383, 9.665], [-5.819, 1.346, 9.661], [-9.694, 2.865, 11.49], [-7.906, 4.304, 11.65], [-0.027, 4.129, 11.559], [-1.965, 2.849, 11.503], [-3.747, 4.299, 11.626], [-5.827, 2.829, 11.695], [-8.646, 0.39, 13.583], [-2.98, 0.387, 13.54], [-11.614, 5.428, 13.775], [-5.808, 0.546, 14.271], [-4.329, 3.133, 14.408], [-10.198, 2.592, 14.493], [-1.447, 2.592, 14.479], [-7.301, 3.108, 14.415], [-10.12, 5.122, 16.35], [-1.493, 5.143, 16.33], [-4.328, 5.152, 16.697], [-8.699, 2.367, 17.189], [-7.262, 5.136, 16.689], [-5.812, 2.363, 17.26], [-2.904, 2.4, 17.177], [-11.591, 2.331, 17.217], [-5.774, 4.873, 19.476], [-4.323, 2.134, 19.928], [-8.703, 4.899, 19.3], [-7.258, 2.138, 19.98], [-11.601, 4.947, 19.054], [-10.141, 2.134, 20.093], [-2.882, 4.906, 19.363], [-1.417, 2.171, 19.969], [-5.76, 1.98, 22.657], [-4.314, 4.741, 22.3], [-8.632, 2.053, 22.821], [-7.201, 4.776, 22.114], [-11.612, 2.043, 22.789], [-10.145, 4.8, 21.984], [-2.885, 1.97, 22.654], [-1.451, 4.766, 22.021]]}}, {"contact_face": "(0001)", "contact_strains_percent": [6.5, 4.4], "area_angstrom2": 84.7, "formula": "Al52Cd56P52", "electron_barrier_eV": 0.94, "hole_barrier_eV": 1.32, "interface_energy_J_per_m2": 0.88, "k_mesh": [6, 2, 1], "largest_force_eV_per_angstrom": 0.043, "relaxation_settled": true, "thickest_mixed_layer_angstrom": 0.0, "contact_atoms": 56, "contact_atoms_over_3.6_angstrom_from_the_semiconductors": 40, "structure_from_the_learned_potential": {"lattice_angstrom": [[0.0, 5.472, 0.0], [-15.477, 0.0, 0.0], [5.556, -1.592, 40.261]], "species": ["Cd", "Cd", "Cd", "Cd", "Cd", "Cd", "Cd", "Cd", "Cd", "Cd", "Cd", "Cd", "Cd", "Cd", "Cd", "Cd", "Cd", "Cd", "Al", "Al", "P", "P", "P", "P", "Al", "Al", "P", "P", "P", "P", "Al", "Al", "Al", "Al", "Al", "Al", "Al", "Al", "P", "P", "P", "P", "Al", "P", "Al", "P", "Al", "P", "Al", "P", "Al", "P", "Al", "P", "Al", "P", "Al", "P", "Al", "P", "Al", "P", "Al", "P", "Al", "P", "Al", "P", "Al", "P", "Al", "P", "Al", "P", "Al", "P", "Al", "P", "Al", "P", "Al", "P", "Al", "P", "Al", "P", "Al", "P", "Al", "P", "Al", "P", "Al", "P", "Al", "P", "Al", "P", "P", "P", "P", "P", "Al", "Al", "Al", "Al", "Al", "Al", "Al", "Al", "P", "P", "P", "P", "Al", "Al", "P", "Al", "Al", "P", "P", "P", "Cd", "Cd", "Cd", "Cd", "Cd", "Cd", "Cd", "Cd", "Cd", "Cd", "Cd", "Cd", "Cd", "Cd", "Cd", "Cd", "Cd", "Cd", "Cd", "Cd", "Cd", "Cd", "Cd", "Cd", "Cd", "Cd", "Cd", "Cd", "Cd", "Cd", "Cd", "Cd", "Cd", "Cd", "Cd", "Cd", "Cd", "Cd"], "cartesian_positions_angstrom": [[-14.797, 0.4, -16.516], [-8.868, 0.276, -16.481], [-0.911, 2.955, -16.472], [-5.644, 0.148, -16.396], [-7.275, 2.966, -16.42], [-2.42, 0.162, -16.404], [-13.359, 3.246, -16.341], [-10.456, 3.222, -16.3], [-4.03, 2.885, -16.284], [-11.82, 0.484, -16.107], [-8.908, 1.998, -14.127], [-5.722, 1.868, -14.032], [-0.281, 4.591, -14.118], [-2.031, 1.746, -13.992], [-7.472, 4.849, -14.052], [-13.872, 1.506, -13.976], [-3.964, 4.904, -14.015], [-11.172, 0.602, -13.227], [-13.533, 2.786, -11.62], [-9.684, 2.766, -11.575], [0.007, 4.136, -11.627], [-7.737, 4.121, -11.618], [-11.593, 4.144, -11.623], [-3.86, 4.13, -11.605], [-5.797, 2.785, -11.522], [-1.922, 2.781, -11.536], [-13.512, 1.386, -9.699], [-9.683, 1.364, -9.671], [-5.8, 1.352, -9.664], [-1.925, 1.363, -9.664], [-15.451, 5.509, -9.704], [-7.747, 5.486, -9.686], [-3.859, 5.484, -9.679], [-11.605, 5.449, -9.653], [-13.536, 2.737, -7.741], [-5.802, 2.74, -7.732], [-9.671, 2.737, -7.73], [-1.922, 2.748, -7.733], [-15.463, 4.118, -7.769], [-7.737, 4.106, -7.752], [-3.864, 4.104, -7.747], [-11.604, 4.099, -7.717], [-11.607, 0.004, -5.795], [-13.542, 1.367, -5.807], [-7.735, -0.004, -5.806], [-9.668, 1.364, -5.802], [-3.865, -0.0, -5.806], [-5.801, 1.366, -5.804], [0.003, -0.004, -5.811], [-1.929, 1.368, -5.807], [-9.673, 2.736, -3.869], [-11.608, 4.104, -3.869], [-5.804, 2.736, -3.869], [-7.738, 4.104, -3.869], [-1.935, 2.736, -3.869], [-3.869, 4.104, -3.869], [-13.542, 2.736, -3.869], [0.0, 4.104, -3.869], [-7.738, 0.0, -1.935], [-9.673, 1.368, -1.935], [-3.869, 0.0, -1.935], [-5.804, 1.368, -1.935], [0.0, 0.0, -1.935], [-1.935, 1.368, -1.935], [-11.608, 0.0, -1.935], [-13.542, 1.368, -1.935], [-5.804, 2.736, 0.0], [-7.738, 4.104, 0.0], [-1.935, 2.736, 0.0], [-3.869, 4.104, 0.0], [-13.542, 2.736, 0.0], [0.0, 4.104, 0.0], [-9.673, 2.736, 0.0], [-11.608, 4.104, 0.0], [-3.869, 0.0, 1.935], [-5.804, 1.368, 1.935], [0.0, 0.0, 1.935], [-1.935, 1.368, 1.935], [-11.608, 0.0, 1.935], [-13.542, 1.368, 1.935], [-7.738, 0.0, 1.935], [-9.673, 1.368, 1.935], [-1.935, 2.736, 3.869], [-3.869, 4.104, 3.869], [-13.542, 2.736, 3.869], [0.0, 4.104, 3.869], [-9.673, 2.736, 3.869], [-11.608, 4.104, 3.869], [-5.804, 2.736, 3.869], [-7.738, 4.104, 3.869], [-0.003, -0.005, 5.808], [-1.937, 1.362, 5.802], [-11.612, -0.006, 5.807], [-13.545, 1.362, 5.803], [-7.742, -0.006, 5.805], [-9.677, 1.36, 5.801], [-3.872, -0.005, 5.806], [-5.807, 1.36, 5.801], [-7.745, 4.096, 7.744], [-15.482, 4.1, 7.751], [-11.615, 4.1, 7.751], [-3.874, 4.1, 7.75], [-13.549, 2.733, 7.733], [-1.939, 2.735, 7.73], [-9.682, 2.732, 7.728], [-5.808, 2.733, 7.727], [-15.486, 5.482, 9.683], [-7.748, 5.476, 9.674], [-11.626, 5.469, 9.69], [-3.872, 5.473, 9.686], [-1.944, 1.355, 9.661], [-13.551, 1.355, 9.667], [-9.686, 1.348, 9.663], [-5.811, 1.35, 9.66], [-5.81, 2.778, 11.523], [-9.689, 2.781, 11.52], [-0.012, 4.114, 11.603], [-1.934, 2.746, 11.557], [-13.568, 2.747, 11.566], [-3.869, 4.11, 11.612], [-7.749, 4.125, 11.606], [-11.631, 4.11, 11.62], [-7.779, 5.044, 13.965], [-11.466, 4.931, 14.009], [-3.997, 4.853, 14.025], [-1.918, 1.604, 13.962], [-13.589, 1.63, 13.985], [-0.012, 4.513, 14.098], [-5.844, 1.886, 14.02], [-9.663, 1.941, 14.04], [-7.813, 3.072, 16.275], [-1.63, 3.383, 16.366], [-13.985, 3.36, 16.405], [-0.067, 0.731, 16.388], [-10.964, 3.177, 16.389], [-4.676, 3.202, 16.386], [-6.255, 0.354, 16.413], [-9.38, 0.335, 16.415], [-3.144, 0.593, 16.458], [-12.475, 0.543, 16.48], [-12.48, 4.142, 18.937], [-10.927, 1.408, 18.896], [-0.075, 4.179, 18.915], [-14.037, 1.437, 18.941], [-3.145, 4.169, 18.882], [-1.595, 1.446, 18.926], [-6.274, 4.118, 18.84], [-4.71, 1.426, 18.884], [-9.361, 4.091, 18.855], [-7.804, 1.404, 18.849], [-12.484, 0.476, 21.389], [-10.874, 3.242, 21.367], [-0.079, 0.463, 21.441], [-13.999, 3.186, 21.449], [-3.207, 0.545, 21.362], [-1.64, 3.233, 21.396], [-6.262, 0.55, 21.378], [-4.763, 3.305, 21.349], [-9.327, 0.55, 21.291], [-7.751, 3.31, 21.35]]}, "structure_relaxed_in_r2scan": {"lattice_angstrom": [[0.0, 5.472, 0.0], [-15.477, 0.0, 0.0], [5.526, -1.624, 40.865]], "species": ["Cd", "Cd", "Cd", "Cd", "Cd", "Cd", "Cd", "Cd", "Cd", "Cd", "Cd", "Cd", "Cd", "Cd", "Cd", "Cd", "Cd", "Cd", "Al", "Al", "P", "P", "P", "P", "Al", "Al", "P", "P", "P", "P", "Al", "Al", "Al", "Al", "Al", "Al", "Al", "Al", "P", "P", "P", "P", "Al", "P", "Al", "P", "Al", "P", "Al", "P", "Al", "P", "Al", "P", "Al", "P", "Al", "P", "Al", "P", "Al", "P", "Al", "P", "Al", "P", "Al", "P", "Al", "P", "Al", "P", "Al", "P", "Al", "P", "Al", "P", "Al", "P", "Al", "P", "Al", "P", "Al", "P", "Al", "P", "Al", "P", "Al", "P", "Al", "P", "Al", "P", "Al", "P", "P", "P", "P", "P", "Al", "Al", "Al", "Al", "Al", "Al", "Al", "Al", "P", "P", "P", "P", "Al", "Al", "P", "Al", "Al", "P", "P", "P", "Cd", "Cd", "Cd", "Cd", "Cd", "Cd", "Cd", "Cd", "Cd", "Cd", "Cd", "Cd", "Cd", "Cd", "Cd", "Cd", "Cd", "Cd", "Cd", "Cd", "Cd", "Cd", "Cd", "Cd", "Cd", "Cd", "Cd", "Cd", "Cd", "Cd", "Cd", "Cd", "Cd", "Cd", "Cd", "Cd", "Cd", "Cd"], "cartesian_positions_angstrom": [[-14.811, 0.164, -16.554], [-8.864, 0.084, -16.402], [-0.769, 2.9, -16.47], [-5.569, 0.072, -16.443], [-7.297, 2.914, -16.506], [-2.437, 0.074, -16.479], [-13.277, 2.993, -16.641], [-10.388, 2.937, -16.487], [-3.998, 2.862, -16.437], [-11.838, 0.221, -16.206], [-8.725, 1.958, -14.07], [-5.613, 2.019, -14.1], [-0.844, 4.847, -13.956], [-2.27, 1.977, -14.09], [-7.142, 4.877, -13.941], [-13.974, 1.466, -14.043], [-4.015, 4.985, -13.854], [-11.172, 0.671, -13.312], [-13.538, 2.79, -11.693], [-9.696, 2.794, -11.578], [-0.003, 4.127, -11.634], [-7.742, 4.109, -11.561], [-11.602, 4.171, -11.682], [-3.87, 4.1, -11.47], [-5.799, 2.782, -11.49], [-1.934, 2.778, -11.527], [-13.524, 1.403, -9.739], [-9.697, 1.373, -9.684], [-5.814, 1.34, -9.64], [-1.919, 1.35, -9.659], [-15.45, 5.491, -9.706], [-7.761, 5.487, -9.654], [-3.863, 5.488, -9.605], [-11.621, 5.458, -9.694], [-13.539, 2.736, -7.768], [-5.812, 2.745, -7.728], [-9.687, 2.741, -7.742], [-1.916, 2.746, -7.741], [-15.461, 4.117, -7.762], [-7.752, 4.104, -7.732], [-3.864, 4.093, -7.704], [-11.615, 4.112, -7.745], [-11.613, 0.002, -5.806], [-13.542, 1.376, -5.818], [-7.744, 0.002, -5.8], [-9.678, 1.37, -5.807], [-3.865, 0.007, -5.792], [-5.807, 1.366, -5.8], [0.007, -0.002, -5.811], [-1.925, 1.37, -5.806], [-9.673, 2.736, -3.869], [-11.608, 4.104, -3.869], [-5.804, 2.736, -3.869], [-7.738, 4.104, -3.869], [-1.935, 2.736, -3.869], [-3.869, 4.104, -3.869], [-13.542, 2.736, -3.869], [0.0, 4.104, -3.869], [-7.738, 0.0, -1.935], [-9.673, 1.368, -1.935], [-3.869, 0.0, -1.935], [-5.804, 1.368, -1.935], [0.0, 0.0, -1.935], [-1.935, 1.368, -1.935], [-11.608, 0.0, -1.935], [-13.542, 1.368, -1.935], [-5.804, 2.736, 0.0], [-7.738, 4.104, 0.0], [-1.935, 2.736, 0.0], [-3.869, 4.104, 0.0], [-13.542, 2.736, 0.0], [0.0, 4.104, 0.0], [-9.673, 2.736, 0.0], [-11.608, 4.104, 0.0], [-3.869, 0.0, 1.935], [-5.804, 1.368, 1.935], [0.0, 0.0, 1.935], [-1.935, 1.368, 1.935], [-11.608, 0.0, 1.935], [-13.542, 1.368, 1.935], [-7.738, 0.0, 1.935], [-9.673, 1.368, 1.935], [-1.935, 2.736, 3.869], [-3.869, 4.104, 3.869], [-13.542, 2.736, 3.869], [0.0, 4.104, 3.869], [-9.673, 2.736, 3.869], [-11.608, 4.104, 3.869], [-5.804, 2.736, 3.869], [-7.738, 4.104, 3.869], [-0.002, 0.003, 5.791], [-1.94, 1.363, 5.795], [-11.605, -0.001, 5.797], [-13.541, 1.363, 5.794], [-7.738, -0.008, 5.806], [-9.67, 1.361, 5.8], [-3.874, -0.002, 5.801], [-5.808, 1.363, 5.804], [-7.738, 4.09, 7.741], [-15.48, 4.095, 7.708], [-11.601, 4.093, 7.72], [-3.879, 4.095, 7.73], [-13.541, 2.739, 7.719], [-1.942, 2.74, 7.72], [-9.671, 2.726, 7.735], [-5.806, 2.724, 7.742], [-15.483, 5.489, 9.616], [-7.741, 5.455, 9.676], [-11.609, 5.463, 9.647], [-3.867, 5.458, 9.664], [-1.948, 1.349, 9.633], [-13.537, 1.342, 9.626], [-9.67, 1.34, 9.662], [-5.808, 1.335, 9.672], [-5.8, 2.749, 11.554], [-9.68, 2.743, 11.553], [-0.006, 4.073, 11.47], [-1.915, 2.718, 11.546], [-13.561, 2.733, 11.519], [-3.852, 4.059, 11.563], [-7.741, 4.088, 11.602], [-11.618, 4.065, 11.536], [-7.696, 5.114, 13.931], [-11.734, 5.044, 13.852], [-3.983, 5.001, 13.903], [-1.708, 1.565, 13.944], [-13.752, 1.738, 13.983], [0.153, 4.644, 13.918], [-5.753, 1.964, 14.118], [-9.748, 1.901, 14.08], [-7.814, 3.123, 16.285], [-1.654, 3.523, 16.254], [-13.946, 3.484, 16.381], [-0.057, 0.784, 16.348], [-10.92, 3.305, 16.418], [-4.687, 3.363, 16.466], [-6.296, 0.424, 16.546], [-9.347, 0.376, 16.508], [-3.188, 0.748, 16.405], [-12.41, 0.671, 16.419], [-12.507, 4.084, 19.079], [-10.962, 1.362, 19.092], [-0.076, 4.08, 18.982], [-14.039, 1.35, 19.026], [-3.091, 4.089, 19.076], [-1.583, 1.369, 19.055], [-6.251, 4.046, 19.038], [-4.658, 1.35, 19.079], [-9.388, 4.048, 19.058], [-7.841, 1.348, 19.054], [-12.511, 0.557, 21.667], [-10.926, 3.27, 21.741], [-0.072, 0.535, 21.674], [-14.035, 3.272, 21.784], [-3.15, 0.515, 21.701], [-1.637, 3.274, 21.849], [-6.242, 0.497, 21.64], [-4.716, 3.274, 21.704], [-9.4, 0.511, 21.646], [-7.777, 3.256, 21.613]]}}, {"contact_face": "(0001)", "contact_strains_percent": [3.8, -2.6], "area_angstrom2": 84.7, "formula": "Al52Cd61P52", "electron_barrier_eV": 0.87, "hole_barrier_eV": 1.39, "interface_energy_J_per_m2": 0.98, "rough_electron_barriers_at_the_semiconductors_upper_and_lower_faces_from_the_field_in_its_middle_eV": [0.81, 0.92], "k_mesh": [4, 2, 1], "largest_force_eV_per_angstrom": 0.03, "relaxation_settled": true, "thickest_mixed_layer_angstrom": 0.0, "contact_atoms": 61, "contact_atoms_over_3.6_angstrom_from_the_semiconductors": 44, "structure_from_the_learned_potential": {"lattice_angstrom": [[7.738, 0.0, 0.0], [0.0, 10.944, 0.0], [-0.699, 0.709, 41.831]], "species": ["Cd", "Cd", "Cd", "Cd", "Cd", "Cd", "Cd", "Cd", "Cd", "Cd", "Cd", "Cd", "Cd", "Cd", "Cd", "Cd", "Cd", "Cd", "Cd", "Al", "P", "Al", "Al", "Al", "P", "P", "P", "P", "P", "P", "P", "Al", "Al", "Al", "Al", "Al", "Al", "Al", "Al", "P", "P", "P", "P", "Al", "P", "Al", "P", "Al", "P", "Al", "P", "Al", "P", "Al", "P", "Al", "P", "Al", "P", "Al", "P", "Al", "P", "Al", "P", "Al", "P", "Al", "P", "Al", "P", "Al", "P", "Al", "P", "Al", "P", "Al", "P", "Al", "P", "Al", "P", "Al", "P", "Al", "P", "Al", "P", "Al", "P", "Al", "P", "Al", "P", "Al", "P", "Al", "P", "P", "P", "P", "P", "Al", "Al", "Al", "Al", "Al", "Al", "Al", "Al", "P", "P", "P", "P", "P", "P", "P", "Al", "Al", "P", "Al", "Al", "Cd", "Cd", "Cd", "Cd", "Cd", "Cd", "Cd", "Cd", "Cd", "Cd", "Cd", "Cd", "Cd", "Cd", "Cd", "Cd", "Cd", "Cd", "Cd", "Cd", "Cd", "Cd", "Cd", "Cd", "Cd", "Cd", "Cd", "Cd", "Cd", "Cd", "Cd", "Cd", "Cd", "Cd", "Cd", "Cd", "Cd", "Cd", "Cd", "Cd", "Cd", "Cd"], "cartesian_positions_angstrom": [[6.614, 3.068, -16.912], [5.132, 7.959, -16.992], [2.439, 6.937, -16.963], [3.748, 1.981, -16.69], [0.847, 0.919, -16.572], [7.303, 5.997, -16.736], [0.19, 8.931, -16.476], [1.799, 4.123, -16.379], [5.714, 10.784, -16.137], [2.966, 9.755, -15.96], [4.562, 5.011, -15.822], [5.694, 2.298, -14.306], [2.006, 2.182, -14.189], [1.232, 7.434, -14.174], [6.022, 7.164, -14.18], [7.7, 4.592, -14.1], [7.678, 0.076, -13.755], [3.984, 0.205, -13.499], [3.519, 6.113, -13.244], [5.834, 8.223, -11.641], [0.048, 9.577, -11.657], [5.781, 2.82, -11.607], [1.995, 8.217, -11.593], [1.933, 2.82, -11.534], [7.727, 4.143, -11.585], [3.85, 4.185, -11.588], [3.908, 9.577, -11.569], [5.807, 1.364, -9.727], [5.803, 6.857, -9.696], [1.947, 1.351, -9.69], [1.948, 6.85, -9.666], [7.747, 10.936, -9.704], [7.738, 5.508, -9.666], [3.884, 10.937, -9.647], [3.877, 5.472, -9.627], [5.817, 2.73, -7.759], [1.939, 2.733, -7.743], [5.809, 8.218, -7.742], [1.933, 8.224, -7.726], [0.008, 4.106, -7.752], [7.737, 9.591, -7.749], [3.874, 9.58, -7.716], [3.88, 4.092, -7.717], [0.001, 0.003, -5.802], [5.807, 6.84, -5.812], [0.001, 5.469, -5.805], [5.809, 1.372, -5.814], [3.873, 0.009, -5.793], [1.936, 6.838, -5.806], [3.873, 5.473, -5.796], [1.936, 1.368, -5.807], [1.935, 2.736, -3.869], [0.0, 9.576, -3.869], [1.935, 8.208, -3.869], [0.0, 4.104, -3.869], [5.804, 2.736, -3.869], [3.869, 9.576, -3.869], [5.804, 8.208, -3.869], [3.869, 4.104, -3.869], [3.869, 5.472, -1.935], [1.935, 1.368, -1.935], [3.869, 10.944, -1.935], [1.935, 6.84, -1.935], [0.0, 5.472, -1.935], [5.804, 1.368, -1.935], [0.0, 10.944, -1.935], [5.804, 6.84, -1.935], [5.804, 8.208, 0.0], [3.869, 4.104, 0.0], [5.804, 2.736, 0.0], [3.869, 9.576, 0.0], [1.935, 8.208, 0.0], [0.0, 4.104, 0.0], [1.935, 2.736, 0.0], [0.0, 9.576, 0.0], [0.0, 0.0, 1.935], [5.804, 6.84, 1.935], [0.0, 5.472, 1.935], [5.804, 1.368, 1.935], [3.869, 0.0, 1.935], [1.935, 6.84, 1.935], [3.869, 5.472, 1.935], [1.935, 1.368, 1.935], [1.935, 2.736, 3.869], [0.0, 9.576, 3.869], [1.935, 8.208, 3.869], [0.0, 4.104, 3.869], [5.804, 2.736, 3.869], [3.869, 9.576, 3.869], [5.804, 8.208, 3.869], [3.869, 4.104, 3.869], [3.866, 5.477, 5.798], [1.931, 1.362, 5.805], [3.867, -0.003, 5.794], [1.929, 6.837, 5.813], [-0.002, 5.47, 5.804], [5.802, 1.364, 5.812], [-0.003, -0.007, 5.809], [5.805, 6.833, 5.806], [3.866, 9.535, 7.702], [3.864, 4.112, 7.728], [7.732, 4.117, 7.754], [-0.007, 9.574, 7.758], [1.926, 2.749, 7.724], [5.801, 2.748, 7.737], [5.812, 8.186, 7.748], [1.915, 8.19, 7.76], [3.872, 10.951, 9.572], [3.857, 5.472, 9.661], [7.729, 10.965, 9.68], [7.731, 5.442, 9.725], [1.942, 1.353, 9.648], [5.788, 1.371, 9.677], [5.8, 6.822, 9.711], [1.917, 6.825, 9.729], [3.847, 9.643, 11.528], [3.849, 4.142, 11.595], [7.712, 3.99, 11.614], [1.966, 2.716, 11.573], [5.798, 8.285, 11.573], [7.72, 9.638, 11.637], [1.912, 8.28, 11.602], [5.719, 2.706, 11.641], [3.688, 0.773, 13.163], [3.8, 5.751, 13.542], [0.413, 4.813, 13.966], [6.43, 7.084, 14.026], [0.178, 10.292, 14.119], [4.136, 8.761, 14.152], [6.114, 1.774, 14.246], [1.436, 2.006, 14.334], [1.548, 7.489, 14.307], [2.525, 4.363, 16.028], [3.935, 10.786, 16.112], [5.282, 5.281, 16.146], [7.462, 3.366, 16.608], [1.297, 9.441, 16.694], [6.812, 0.42, 16.823], [5.884, 8.514, 16.708], [0.236, 6.429, 16.792], [4.661, 2.536, 17.053], [3.18, 7.233, 16.95], [1.915, 1.524, 17.306], [5.199, 0.73, 19.695], [2.386, 10.659, 19.647], [7.29, 9.687, 19.366], [5.969, 3.753, 19.559], [3.114, 2.784, 19.868], [0.262, 1.716, 19.839], [6.599, 6.66, 19.565], [3.807, 5.661, 19.495], [1.06, 4.664, 19.087], [4.473, 8.705, 19.396], [1.645, 7.68, 19.611], [6.677, 0.309, 22.73], [3.897, 10.319, 22.353], [1.08, 9.347, 22.303], [7.47, 3.348, 22.346], [4.608, 2.302, 22.494], [1.781, 1.298, 22.678], [0.402, 6.283, 22.356], [5.306, 5.354, 22.439], [2.522, 4.374, 22.55], [6.058, 8.33, 22.194], [3.229, 7.313, 22.239]]}, "structure_relaxed_in_r2scan": {"lattice_angstrom": [[7.738, 0.0, 0.0], [0.0, 10.944, 0.0], [-0.941, 0.677, 42.05]], "species": ["Cd", "Cd", "Cd", "Cd", "Cd", "Cd", "Cd", "Cd", "Cd", "Cd", "Cd", "Cd", "Cd", "Cd", "Cd", "Cd", "Cd", "Cd", "Cd", "Al", "P", "Al", "Al", "Al", "P", "P", "P", "P", "P", "P", "P", "Al", "Al", "Al", "Al", "Al", "Al", "Al", "Al", "P", "P", "P", "P", "Al", "P", "Al", "P", "Al", "P", "Al", "P", "Al", "P", "Al", "P", "Al", "P", "Al", "P", "Al", "P", "Al", "P", "Al", "P", "Al", "P", "Al", "P", "Al", "P", "Al", "P", "Al", "P", "Al", "P", "Al", "P", "Al", "P", "Al", "P", "Al", "P", "Al", "P", "Al", "P", "Al", "P", "Al", "P", "Al", "P", "Al", "P", "Al", "P", "P", "P", "P", "P", "Al", "Al", "Al", "Al", "Al", "Al", "Al", "Al", "P", "P", "P", "P", "P", "P", "P", "Al", "Al", "P", "Al", "Al", "Cd", "Cd", "Cd", "Cd", "Cd", "Cd", "Cd", "Cd", "Cd", "Cd", "Cd", "Cd", "Cd", "Cd", "Cd", "Cd", "Cd", "Cd", "Cd", "Cd", "Cd", "Cd", "Cd", "Cd", "Cd", "Cd", "Cd", "Cd", "Cd", "Cd", "Cd", "Cd", "Cd", "Cd", "Cd", "Cd", "Cd", "Cd", "Cd", "Cd", "Cd", "Cd"], "cartesian_positions_angstrom": [[6.64, 3.07, -16.99], [5.11, 7.995, -17.046], [2.468, 6.898, -17.07], [3.788, 1.936, -16.66], [0.863, 0.913, -16.627], [7.329, 5.988, -16.8], [0.16, 8.902, -16.471], [1.857, 4.112, -16.308], [5.7, 10.744, -16.078], [2.936, 9.75, -15.923], [4.627, 4.965, -15.793], [5.749, 2.302, -14.317], [1.908, 2.098, -14.174], [1.287, 7.423, -14.219], [6.063, 7.172, -14.201], [7.756, 4.645, -14.089], [7.651, -0.029, -13.811], [3.998, 0.236, -13.506], [3.584, 6.103, -13.248], [5.799, 8.204, -11.665], [0.015, 9.556, -11.659], [5.746, 2.838, -11.621], [1.971, 8.223, -11.602], [1.906, 2.806, -11.561], [7.703, 4.131, -11.583], [3.811, 4.184, -11.578], [3.887, 9.579, -11.582], [5.792, 1.372, -9.739], [5.789, 6.859, -9.698], [1.933, 1.357, -9.695], [1.931, 6.855, -9.673], [7.734, 10.938, -9.72], [7.724, 5.507, -9.676], [3.87, 10.938, -9.661], [3.861, 5.475, -9.629], [5.809, 2.731, -7.773], [1.928, 2.735, -7.755], [5.802, 8.219, -7.755], [1.923, 8.228, -7.742], [-0.002, 4.111, -7.755], [7.728, 9.597, -7.757], [3.866, 9.583, -7.725], [3.87, 4.094, -7.719], [-0.004, 0.003, -5.808], [5.805, 6.846, -5.814], [-0.003, 5.47, -5.81], [5.804, 1.377, -5.818], [3.868, 0.009, -5.799], [1.93, 6.844, -5.811], [3.87, 5.476, -5.799], [1.93, 1.373, -5.81], [1.935, 2.736, -3.869], [0.0, 9.576, -3.869], [1.935, 8.208, -3.869], [0.0, 4.104, -3.869], [5.804, 2.736, -3.869], [3.869, 9.576, -3.869], [5.804, 8.208, -3.869], [3.869, 4.104, -3.869], [3.869, 5.472, -1.935], [1.935, 1.368, -1.935], [3.869, 10.944, -1.935], [1.935, 6.84, -1.935], [0.0, 5.472, -1.935], [5.804, 1.368, -1.935], [0.0, 10.944, -1.935], [5.804, 6.84, -1.935], [5.804, 8.208, 0.0], [3.869, 4.104, 0.0], [5.804, 2.736, 0.0], [3.869, 9.576, 0.0], [1.935, 8.208, 0.0], [0.0, 4.104, 0.0], [1.935, 2.736, 0.0], [0.0, 9.576, 0.0], [0.0, 0.0, 1.935], [5.804, 6.84, 1.935], [0.0, 5.472, 1.935], [5.804, 1.368, 1.935], [3.869, 0.0, 1.935], [1.935, 6.84, 1.935], [3.869, 5.472, 1.935], [1.935, 1.368, 1.935], [1.935, 2.736, 3.869], [0.0, 9.576, 3.869], [1.935, 8.208, 3.869], [0.0, 4.104, 3.869], [5.804, 2.736, 3.869], [3.869, 9.576, 3.869], [5.804, 8.208, 3.869], [3.869, 4.104, 3.869], [3.874, 5.482, 5.795], [1.937, 1.37, 5.804], [3.875, 0.002, 5.793], [1.934, 6.842, 5.81], [0.003, 5.472, 5.806], [5.809, 1.374, 5.814], [0.002, -0.001, 5.802], [5.812, 6.841, 5.808], [3.881, 9.542, 7.698], [3.878, 4.123, 7.725], [7.744, 4.128, 7.758], [0.003, 9.58, 7.74], [1.94, 2.766, 7.721], [5.813, 2.76, 7.744], [5.825, 8.19, 7.759], [1.928, 8.199, 7.757], [3.896, 10.966, 9.559], [3.886, 5.472, 9.667], [7.747, 10.992, 9.641], [7.752, 5.448, 9.738], [1.965, 1.368, 9.624], [5.805, 1.399, 9.684], [5.821, 6.836, 9.726], [1.945, 6.827, 9.711], [3.885, 9.659, 11.507], [3.88, 4.144, 11.601], [7.77, 3.995, 11.628], [2.013, 2.717, 11.554], [5.847, 8.312, 11.592], [7.767, 9.654, 11.564], [1.952, 8.303, 11.555], [5.774, 2.731, 11.661], [3.644, 0.722, 13.184], [3.623, 5.671, 13.611], [0.369, 4.842, 14.016], [6.308, 7.029, 13.984], [0.154, 10.359, 14.02], [4.08, 8.747, 14.173], [6.09, 1.801, 14.258], [1.446, 2.075, 14.335], [1.456, 7.557, 14.21], [2.497, 4.37, 16.141], [4.056, 10.819, 16.078], [5.313, 5.123, 15.947], [7.488, 3.322, 16.631], [1.377, 9.408, 16.564], [6.917, 0.4, 16.764], [5.947, 8.544, 16.741], [0.257, 6.45, 16.728], [4.69, 2.543, 17.102], [3.281, 7.194, 16.97], [1.955, 1.453, 17.318], [5.154, 0.762, 19.696], [2.334, 10.665, 19.733], [7.288, 9.726, 19.317], [5.937, 3.782, 19.674], [3.043, 2.824, 19.951], [0.224, 1.753, 19.852], [6.597, 6.684, 19.575], [3.768, 5.684, 19.612], [1.018, 4.688, 19.026], [4.466, 8.72, 19.462], [1.626, 7.672, 19.702], [6.634, 0.254, 22.974], [3.906, 10.279, 22.345], [1.035, 9.343, 22.28], [7.407, 3.254, 22.473], [4.546, 2.249, 22.56], [1.755, 1.25, 22.882], [0.371, 6.212, 22.431], [5.294, 5.304, 22.491], [2.493, 4.325, 22.862], [6.04, 8.266, 22.436], [3.182, 7.271, 22.42]]}}, {"contact_face": "(10-10)", "contact_strains_percent": [-2.1, -5.3], "area_angstrom2": 63.5, "formula": "Al39Cd40P39", "electron_barrier_eV": 0.66, "hole_barrier_eV": 1.6, "interface_energy_J_per_m2": 0.95, "k_mesh": [6, 2, 1], "largest_force_eV_per_angstrom": 0.04, "relaxation_settled": true, "thickest_mixed_layer_angstrom": 0.0, "contact_atoms": 40, "contact_atoms_over_3.6_angstrom_from_the_semiconductors": 24, "structure_from_the_learned_potential": {"lattice_angstrom": [[0.0, 5.472, 0.0], [-11.608, 0.0, 0.0], [0.426, 2.739, 38.953]], "species": ["Cd", "Cd", "Cd", "Cd", "Cd", "Cd", "Cd", "Cd", "Cd", "Cd", "Cd", "Cd", "Al", "Al", "Al", "P", "P", "P", "P", "P", "P", "Al", "Al", "Al", "Al", "Al", "Al", "P", "P", "P", "Al", "P", "Al", "P", "Al", "P", "Al", "P", "Al", "P", "Al", "P", "Al", "P", "Al", "P", "Al", "P", "Al", "P", "Al", "P", "Al", "P", "Al", "P", "Al", "P", "Al", "P", "Al", "P", "Al", "P", "Al", "P", "Al", "P", "Al", "P", "Al", "P", "P", "P", "P", "Al", "Al", "Al", "Al", "Al", "Al", "P", "P", "P", "P", "P", "P", "Al", "Al", "Al", "Cd", "Cd", "Cd", "Cd", "Cd", "Cd", "Cd", "Cd", "Cd", "Cd", "Cd", "Cd", "Cd", "Cd", "Cd", "Cd", "Cd", "Cd", "Cd", "Cd", "Cd", "Cd", "Cd", "Cd", "Cd", "Cd", "Cd", "Cd"], "cartesian_positions_angstrom": [[-8.215, 0.213, -16.465], [-11.126, 0.206, -16.436], [-2.375, 5.265, -16.245], [-5.364, 5.242, -16.237], [-5.31, 2.564, -14.537], [-2.389, 2.571, -14.515], [-8.133, 3.451, -14.521], [-11.156, 3.457, -14.478], [-9.658, 0.974, -13.949], [-3.859, 5.48, -13.697], [-6.871, 0.506, -13.364], [-0.846, 0.503, -13.34], [-9.656, 2.796, -11.708], [-5.816, 2.723, -11.621], [-1.901, 2.723, -11.611], [-3.858, 4.074, -11.584], [-7.692, 4.159, -11.609], [-0.018, 4.153, -11.598], [-9.665, 1.405, -9.748], [-1.935, 1.344, -9.684], [-5.788, 1.347, -9.689], [-3.864, 5.441, -9.65], [-7.742, 5.486, -9.657], [-11.587, 5.487, -9.65], [-9.667, 2.737, -7.758], [-1.926, 2.733, -7.741], [-5.802, 2.734, -7.743], [-11.597, 4.105, -7.736], [-7.738, 4.107, -7.74], [-3.863, 4.09, -7.721], [0.006, 0.0, -5.797], [-1.929, 1.364, -5.81], [-7.738, 0.0, -5.798], [-9.67, 1.368, -5.819], [-3.867, 0.002, -5.795], [-5.802, 1.364, -5.81], [-9.673, 2.736, -3.869], [0.0, 4.104, -3.869], [-5.804, 2.736, -3.869], [-7.738, 4.104, -3.869], [-1.935, 2.736, -3.869], [-3.869, 4.104, -3.869], [-7.738, 0.0, -1.935], [-9.673, 1.368, -1.935], [-3.869, 0.0, -1.935], [-5.804, 1.368, -1.935], [0.0, 0.0, -1.935], [-1.935, 1.368, -1.935], [-5.804, 2.736, 0.0], [-7.738, 4.104, 0.0], [-1.935, 2.736, 0.0], [-3.869, 4.104, 0.0], [-9.673, 2.736, 0.0], [-11.608, 4.104, 0.0], [-3.869, 0.0, 1.935], [-5.804, 1.368, 1.935], [0.0, 0.0, 1.935], [-1.935, 1.368, 1.935], [-7.738, 0.0, 1.935], [-9.673, 1.368, 1.935], [-1.935, 2.736, 3.869], [-3.869, 4.104, 3.869], [-9.673, 2.736, 3.869], [-11.608, 4.104, 3.869], [-5.804, 2.736, 3.869], [-7.738, 4.104, 3.869], [-0.008, -0.001, 5.798], [-1.939, 1.369, 5.819], [-7.742, 0.0, 5.796], [-9.679, 1.362, 5.808], [-3.87, -0.001, 5.798], [-5.805, 1.363, 5.809], [-7.745, 4.086, 7.719], [-3.872, 4.102, 7.737], [-0.012, 4.1, 7.735], [-9.684, 2.73, 7.741], [-5.807, 2.729, 7.743], [-1.943, 2.734, 7.76], [-3.869, 5.475, 9.658], [-0.023, 5.477, 9.653], [-7.747, 5.431, 9.65], [-9.674, 1.335, 9.68], [-5.821, 1.338, 9.684], [-1.946, 1.394, 9.743], [-3.914, 4.146, 11.61], [-11.591, 4.139, 11.599], [-7.751, 4.062, 11.582], [-9.708, 2.713, 11.607], [-5.794, 2.714, 11.615], [-1.952, 2.781, 11.705], [-10.774, 0.502, 13.34], [-4.751, 0.497, 13.361], [-7.762, 5.481, 13.688], [-1.957, 0.971, 13.942], [-3.482, 3.446, 14.511], [-0.464, 3.466, 14.478], [-9.228, 2.568, 14.509], [-6.305, 2.564, 14.53], [-9.257, 5.269, 16.232], [-6.266, 5.243, 16.231], [-3.414, 0.219, 16.455], [-0.502, 0.218, 16.443], [-4.87, 2.69, 17.23], [-7.767, 2.501, 17.165], [-10.682, 2.712, 17.15], [-1.98, 2.851, 17.207], [-4.884, 5.326, 19.053], [-7.772, 5.303, 18.945], [-10.661, 5.279, 19.063], [-1.97, 5.307, 19.145], [-6.315, 2.587, 19.89], [-9.23, 2.564, 19.804], [-0.538, 2.545, 19.888], [-3.428, 2.573, 19.996], [-6.332, 5.42, 21.712], [-9.223, 5.579, 21.736], [-0.52, 5.435, 21.795], [-3.436, 5.24, 21.781]]}, "structure_relaxed_in_r2scan": {"lattice_angstrom": [[0.0, 5.472, 0.0], [-11.608, 0.0, 0.0], [0.754, 2.54, 39.122]], "species": ["Cd", "Cd", "Cd", "Cd", "Cd", "Cd", "Cd", "Cd", "Cd", "Cd", "Cd", "Cd", "Al", "Al", "Al", "P", "P", "P", "P", "P", "P", "Al", "Al", "Al", "Al", "Al", "Al", "P", "P", "P", "Al", "P", "Al", "P", "Al", "P", "Al", "P", "Al", "P", "Al", "P", "Al", "P", "Al", "P", "Al", "P", "Al", "P", "Al", "P", "Al", "P", "Al", "P", "Al", "P", "Al", "P", "Al", "P", "Al", "P", "Al", "P", "Al", "P", "Al", "P", "Al", "P", "P", "P", "P", "Al", "Al", "Al", "Al", "Al", "Al", "P", "P", "P", "P", "P", "P", "Al", "Al", "Al", "Cd", "Cd", "Cd", "Cd", "Cd", "Cd", "Cd", "Cd", "Cd", "Cd", "Cd", "Cd", "Cd", "Cd", "Cd", "Cd", "Cd", "Cd", "Cd", "Cd", "Cd", "Cd", "Cd", "Cd", "Cd", "Cd", "Cd", "Cd"], "cartesian_positions_angstrom": [[-8.358, 0.238, -16.467], [-11.258, 0.302, -16.347], [-2.495, 5.441, -16.374], [-5.483, 5.446, -16.318], [-5.402, 2.654, -14.508], [-2.527, 2.624, -14.528], [-8.291, 3.423, -14.496], [-11.283, 3.375, -14.543], [-9.67, 0.914, -13.854], [-3.892, 5.377, -13.786], [-6.832, 0.444, -13.426], [-0.913, 0.517, -13.403], [-9.619, 2.772, -11.688], [-5.758, 2.716, -11.587], [-1.819, 2.702, -11.585], [-3.791, 4.031, -11.583], [-7.64, 4.132, -11.611], [0.034, 4.154, -11.637], [-9.626, 1.402, -9.717], [-1.889, 1.331, -9.661], [-5.748, 1.321, -9.679], [-3.813, 5.422, -9.67], [-7.711, 5.473, -9.67], [-11.542, 5.474, -9.676], [-9.643, 2.736, -7.752], [-1.9, 2.729, -7.742], [-5.774, 2.725, -7.755], [-11.572, 4.102, -7.744], [-7.71, 4.099, -7.741], [-3.838, 4.085, -7.724], [0.017, -0.003, -5.807], [-1.918, 1.364, -5.804], [-7.724, -0.004, -5.806], [-9.658, 1.367, -5.812], [-3.856, -0.001, -5.803], [-5.792, 1.366, -5.809], [-9.673, 2.736, -3.869], [0.0, 4.104, -3.869], [-5.804, 2.736, -3.869], [-7.738, 4.104, -3.869], [-1.935, 2.736, -3.869], [-3.869, 4.104, -3.869], [-7.738, 0.0, -1.935], [-9.673, 1.368, -1.935], [-3.869, 0.0, -1.935], [-5.804, 1.368, -1.935], [0.0, 0.0, -1.935], [-1.935, 1.368, -1.935], [-5.804, 2.736, 0.0], [-7.738, 4.104, 0.0], [-1.935, 2.736, 0.0], [-3.869, 4.104, 0.0], [-9.673, 2.736, 0.0], [-11.608, 4.104, 0.0], [-3.869, 0.0, 1.935], [-5.804, 1.368, 1.935], [0.0, 0.0, 1.935], [-1.935, 1.368, 1.935], [-7.738, 0.0, 1.935], [-9.673, 1.368, 1.935], [-1.935, 2.736, 3.869], [-3.869, 4.104, 3.869], [-9.673, 2.736, 3.869], [-11.608, 4.104, 3.869], [-5.804, 2.736, 3.869], [-7.738, 4.104, 3.869], [-0.022, -0.001, 5.801], [-1.955, 1.367, 5.809], [-7.757, 0.001, 5.798], [-9.695, 1.364, 5.801], [-3.889, -0.002, 5.802], [-5.821, 1.366, 5.805], [-7.779, 4.084, 7.716], [-3.908, 4.1, 7.736], [-0.046, 4.101, 7.734], [-9.717, 2.729, 7.738], [-5.843, 2.726, 7.747], [-1.976, 2.738, 7.744], [-3.914, 5.478, 9.66], [-0.084, 5.476, 9.66], [-7.809, 5.422, 9.659], [-9.736, 1.328, 9.653], [-5.876, 1.325, 9.67], [-2.0, 1.406, 9.708], [-3.996, 4.141, 11.604], [-11.669, 4.15, 11.614], [-7.844, 4.029, 11.568], [-9.813, 2.702, 11.572], [-5.874, 2.718, 11.58], [-2.022, 2.775, 11.679], [-10.759, 0.493, 13.39], [-4.837, 0.44, 13.424], [-7.79, 5.388, 13.758], [-2.001, 0.859, 13.82], [-3.453, 3.336, 14.472], [-0.455, 3.347, 14.509], [-9.203, 2.625, 14.506], [-6.339, 2.611, 14.482], [-9.244, 5.374, 16.324], [-6.254, 5.362, 16.301], [-3.382, 0.151, 16.424], [-0.483, 0.222, 16.348], [-4.828, 2.707, 17.181], [-7.718, 2.645, 17.201], [-10.632, 2.746, 17.228], [-1.941, 2.808, 17.233], [-4.793, 5.411, 19.135], [-7.68, 5.402, 19.062], [-10.581, 5.379, 19.121], [-1.877, 5.362, 19.158], [-6.209, 2.671, 19.986], [-9.129, 2.637, 19.965], [-0.412, 2.612, 19.964], [-3.316, 2.634, 20.04], [-6.195, 5.369, 21.947], [-9.069, 5.466, 21.854], [-0.378, 5.368, 21.864], [-3.302, 5.298, 21.907]]}}], "notes_on_the_results": {"notes": ["the search could add or remove atoms at the chemical potentials given, as if from a reservoir, and the interface energy includes what that gained; had the two crystals been their only source, with pure elements left over, the same cells would give 0.93 J/m², or less if those elements reacted in turn"]}, "run_times": ["structure search with the learned potential PET-MAD, 4 runs (118 to 165 atoms): 585 to 1,052 s each on 16 vCPUs (AMD EPYC).", "r²SCAN relaxation in our DFT code, 4 runs (118 to 165 atoms): 120 to 425 s each on 16 vCPUs (AMD EPYC).", "r²SCAN single point in our DFT code (123 atoms): 326 s on 16 vCPUs (AMD EPYC).", "r²SCAN single point in our DFT code, 3 runs (118 to 165 atoms): 98 to 171 s each on 16 vCPUs (AMD EPYC)."]}